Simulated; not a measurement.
{"formula": "Ba4Ir3O10", "space_group": "P2_1/c", "property": "vacancy", "of": {"defect": "O vacancy", "site": ["O", "4e", 0.4697, 0.1493, 0.7297], "charge": 0}, "method": {"name": "r²SCAN supercell, relaxed in a fixed cell", "program": "dft", "known_error": "In 25 pure metals the vacancy's energy was 0.3 eV from the measured one on average and up to 1.1 eV off, and O's in twelve oxides 0.8 eV and up to 1.9; no alloy or metallic compound was checked, and of magnetic compounds only two oxides, whose O vacancies were 0.3 and 0.9 eV too high."}, "notes": ["It is in a ferromagnetic supercell of 102 atoms that repeats every 10.9 Å.", "In the compound the chemical potential of O is at most its element's, and wherever it is lower, the vacancy costs less by as much.", "An element's sites are numbered in the order in which the structure lists them.", "The values leave out spin–orbit coupling.", "The remaining notes are on the crystal's structure and ground state.", "Without a U, r²SCAN can turn an insulating oxide or halide with moments into a metal.", "r²SCAN can give a metal moments that are too large, or that the real one lacks, and can choose the wrong order."], "caution": "The crystal's structure or ground state is in some doubt; see the notes after the results.", "structure": {"cell": {"a": 7.273, "b": 13.118, "c": 5.786, "beta": 112.56}, "sites": [["Ba", "4e", 0.0834, 0.1373, 0.5355], ["Ba", "4e", 0.4843, 0.1104, 0.2381], ["Ir", "2a", 0, 0, 0], ["Ir", "4e", 0.2411, 0.6499, 0.6332], ["O", "4e", 0.0743, 0.151, 0.0224], ["O", "4e", 0.2224, 0.5256, 0.8393], ["O", "4e", 0.2114, 0.5416, 0.3661], ["O", "4e", 0.2364, 0.7272, 0.9319], ["O", "4e", 0.4697, 0.1493, 0.7297]], "relaxed_in": "r²SCAN", "starting_structure": "a measured one from the Crystallography Open Database"}, "values": {"formation_energy_with_its_atom_put_in_its_element_eV": 2.87, "the_same_with_no_atom_moved_eV": 3.67, "element_as": "O₂ molecules", "change_of_net_moment_muB": 0.0}, "ground_state": {"method": "r²SCAN", "program": "dft", "energy_above_hull_meV_per_atom": 0, "magnetic_order": "ferromagnetic", "kind_of_order_is_decided_in_this_method": false}, "notes_on_the_results": {"notes": ["Of the sites that DFT relaxed, the cheapest is O5.", "Relaxing moves the nearest atom, Ir, by 0.20 Å inwards.", "A learned potential (PET-OMat) gave DFT its first guesses, and found no other low minimum by pushing the atoms around this vacancy. Also relaxed: O5 from the undistorted crystal, 0.07 eV higher (its largest move is O's 0.77 Å and its shortest new contact is Ba–O at 2.89 Å); O2, 0.14 eV higher (its largest move is O's 0.29 Å); O3, 0.25 eV higher (its largest move is Ir's 0.15 Å); O4, 0.26 eV higher; O1, 0.59 eV higher.", "The remaining notes are on the crystal's structure and ground state.", "The magnetic order is undecided, since the lowest states are too close to rank with confidence.", "Spin–orbit coupling takes the ground state's density of states at the Fermi level from 0.24 to 0.36 per eV per atom.", "Spin–orbit coupling takes the ground state's largest spin moment from 0.21 to 0.08 μB."]}, "run_times": {"this_property": ["The learned potential PET-OMat, relaxations of a supercell with a vacancy (101 atoms, 5 defect positions): 3.1 min on 16 vCPUs (AMD EPYC).", "r²SCAN relaxation in a fixed cell, 8 runs (12 k-points, spin-polarised): from 4.0 min (102 atoms, 7 steps) to 9.3 min (101 atoms, 12 steps) on 16 vCPUs (AMD EPYC), summing to 55 min.", "r²SCAN single point, 9 runs (spin-polarised): from 37 s (34 atoms, 36 k-points) to 2.9 min (101 atoms, 12 k-points) on 16 vCPUs (AMD EPYC), summing to 20 min.", "r²SCAN single point, 3 runs (101 atoms, 108 k-points, spin-polarised): 15 to 17 min each on 32 vCPUs (Intel Xeon), summing to 48 min.", "Together these used 47 vCPU-hours.", "Its runs, timed or not, include those on the perfect crystal, but not any shared ones behind its element's energy."]}}